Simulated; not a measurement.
{"formula": "LaY2HfN4", "space_group": "P2/m", "property": "optical response and colour of a metal", "method": {"name": "r²SCAN", "program": "dft", "known_error": "In our tests on 21 metals, its reflectance near 633 nm missed the measured one by 4 percentage points in the median, but by 19 to 28 in copper, TiN and AuAl₂, and in an earlier test by 38 in VN."}, "notes": ["The spectrum is that of independent particles, without local fields or spin–orbit coupling. The free electrons' damping isn't calculated, but taken as 0.1 eV. The transitions between bands are smeared by 0.1 eV, and their lifetimes, which would smooth peaks and dips, are left out.", "A reflectance is a flat surface's at normal incidence, and the colour is that of its mirror reflection in daylight. They and ε are means over polarisations. The film is free-standing and has that mean ε, and the sunlight is AM1.5G. The sphere is far smaller than the wavelength, and a value for a range is a mean over photon energy. The dip is the lowest clear local minimum from 390 to 750 nm, and its place is only rough.", "r²SCAN misplaces the f levels of La, so the transitions from or to them are unreliable.", "The lowest plasmon is taken as the first energy at which ε₁ rises through zero with an ε₂ under 2, or under 5 if that zero is sharp. The strongest peak of energy loss can lie far higher."], "structure": {"cell": {"a": 5.947, "b": 3.44, "c": 6.065, "beta": 109.26}, "sites": [["La", "1a", 0, 0, 0], ["Y", "1e", 0.5, 0.5, 0], ["Y", "1g", 0.5, 0, 0.5], ["Hf", "1f", 0, 0.5, 0.5], ["N", "2m", 0.2376, 0, 0.7267], ["N", "2n", 0.2463, 0.5, 0.2788]], "relaxed_in": "r²SCAN", "starting_structure": "a calculated one from the Alexandria database"}, "values": {"unscreened_plasma_energy_of_free_electrons_eV": 4.57, "least_unscreened_plasma_energy_over_polarisations_eV": 4.39, "polarisation_of_plasmon_and_onset": "none, as they are those of the mean ε", "lowest_plasmon_eV": 1.64, "interband_onset_eV": 0.72, "width_of_clear_window_above_plasmon_eV": 0.44, "reflectance_percent": {"450 nm": 21, "550 nm": 17, "633 nm": 9, "650 nm": 7}, "permittivity_at_633_nm": {"ε1": 3.4, "ε2": 0.79}, "dip_in_reflectance": {"wavelength_nm": 710, "reflectance_percent": 2}, "interband_ε2": {"0.5 eV": 0.12, "0.75 eV": 1.5, "1 eV": 1.3, "1.25 eV": 0.45, "1.5 eV": 0.28, "2 eV": 0.65, "3 eV": 3.9, "5 eV": 5.0}, "colour_CIELAB": {"L*": 47, "a*": -7, "b*": -11, "C*": 13}, "sunlight_absorbed_by_an_opaque_piece_percent": 56, "daylight_through_a_10_nm_film_percent": 79, "width_of_hyperbolic_range_eV": 0.0, "absorption_of_a_small_sphere_in_water_um2_per_um3": {"400 to 700 nm": 7.1, "700 to 1350 nm": 28}, "mean_interband_ε2_from_800_to_2500_nm": 0.86}, "ground_state": {"method": "r²SCAN", "program": "dft", "energy_above_hull_meV_per_atom": 104, "magnetic_order": "none"}, "notes_on_the_results": {"notes": ["The free electrons' plasma energy is 4.57 eV (4.7 at 52° from a, 4.7 along b and 4.4 at 33° from c). With the transitions between bands, the lowest plasmon lies at 1.64 eV, where the mean ε₁ rises through zero and ε₂, with the free electrons' part, is 0.71.", "Up to 8 eV, the mean ε₂ of the transitions between bands has a local peak of 2.5 at 0.9 eV. It first reaches 1 at 0.72 eV. It stays under 1 from the plasmon up to 2.08 eV, which is a clear window of 0.44 eV.", "At 633 nm, depending on the polarisation, the reflectance runs from 8 to 12%, a contrast of 4 points.", "Between 0.5 and 5 eV, a small sphere of it in water absorbs with its most prominent peak at 1.40 eV, where its cross-section for each volume is 139 μm² per μm³ and ε is −3.6 + 0.88i for the polarisation that absorbs most. The sphere's plasmon needs ε₁ near −3.5 and a small ε₂."]}, "run_times": {"this_property": ["r²SCAN single point with independent-particle optics (8 atoms, 490 k-points, 245-point k-mesh for the optics, 105 bands, k·p interpolation between the k-points): 1.7 min on 4 vCPUs (Intel Xeon)."]}}